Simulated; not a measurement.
{"formula": "Be2GeO4", "space_group": "R-3", "property": "band gap", "method": {"name": "HSE06, without phonons or spin–orbit coupling, but for the values that name the coupling", "program": "dft"}, "structure": {"cell": {"a": 12.751, "c": 8.436}, "sites": [["Be", "18f", 0.0146, 0.2086, 0.4156], ["Be", "18f", 0.02, 0.2138, 0.085], ["Ge", "18f", 0.0182, 0.2129, 0.7502], ["O", "18f", 0.0021, 0.6612, 0.2499], ["O", "18f", 0.0811, 0.2059, 0.25], ["O", "18f", 0.0897, 0.2098, 0.5746], ["O", "18f", 0.0946, 0.2136, 0.9247]], "relaxed_in": "r²SCAN", "starting_structure": "a calculated one from the Materials Project"}, "values": {"band_gap_eV": 6.22, "gap_type": "direct", "valence_top_at": "Γ", "conduction_bottom_at": "Γ", "least_direct_gap_eV": 6.22, "band_gap_with_spin_orbit_eV": 6.22}, "ground_state": {"method": "r²SCAN", "program": "dft", "energy_above_hull_meV_per_atom": 0, "band_gap_eV": 4.96, "magnetic_order": "none"}, "notes_on_the_results": {"notes": ["Spin–orbit coupling doesn't change the gap in r²SCAN on this structure, and so is taken not to change HSE06's."], "on_the_method": {"known_error": "In our tests on 19 crystals other than halides to which it gave over 6 eV, HSE06 missed the measured gap, mostly an edge of absorption, by 0.65 eV on average, and was usually too narrow."}}, "run_times": {"this_property": ["HSE06 single point with band energies (42 atoms, 3×3×3 k-mesh, bands at 3 k-points): 38 s on 16 vCPUs (AMD EPYC).", "r²SCAN+SOC single point with band energies (42 atoms, 3×3×3 k-mesh, with a search for the band edges over many further k-points): 11 s on 16 vCPUs (AMD EPYC).", "Together these used 13 vCPU-minutes.", "Of these, the runs added for a study of the band edges with spin–orbit coupling (methods run: r²SCAN+SOC) used 2.9 vCPU-minutes.", "A calculation may also rest on runs that weren't added for it."]}}